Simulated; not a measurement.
{"defect": "a vacancy of O", "passivant": "F", "place": "1.4 Å into the amorphous Al₂O₃ from interface 2, amorphous InGaZnO₄ over amorphous Al₂O₃", "stack": "amorphous Al₂O₃ on amorphous InGaZnO₄", "series": ["the passivants of one O vacancy (at O194, a vacancy of O) in a stack of amorphous Al₂O₃ on amorphous InGaZnO₄, by the passivant", "F at the O vacancy of amorphous Al₂O₃ in a stack of amorphous Al₂O₃ on amorphous InGaZnO₄, by its depth at interface 2, amorphous InGaZnO₄ over amorphous Al₂O₃"], "model": "The clean cell has 270 atoms and is 11.0 × 11.0 Å in the plane. It repeats 14 Å of amorphous InGaZnO₄ and 11 Å of amorphous Al₂O₃, with no vacuum. The periodic stack has 14 Å of amorphous InGaZnO₄ and 11 Å of amorphous Al₂O₃, with two abrupt interfaces and no hydrogen. Both glasses were melted and quenched together, with walls to keep their cations from mixing, on the learned potential NEP89, and then annealed on the learned potential PET-MAD, while a restraint kept the layers from polarising along the normal. This one was chosen from 8 that r²SCAN relaxed, by their energies, gaps, built-in fields and odd coordinations. r²SCAN aged it by keeping whichever of 630 local disturbances lowered it, and relaxed its atoms and its period at a fixed area. The disorder of so small a cell leaves a built-in field of about 0.4 V/nm in the amorphous InGaZnO₄, in r²SCAN. It is one model of many possible local structures.", "method": "Plane-wave PAW DFT in our DFT code, with waves that fade out about a cutoff of 510 eV and end at 561, the one k-point (¼, ¼, ¼) and 0.01 eV of Gaussian smearing. The meta-GGA r²SCAN and the screened hybrid HSE06 each relaxed all the atoms, at a fixed lattice. The learned potential PET-MAD, which knows no charge, relaxed 88 starts of the bare defect and 48 with the passivant, and proposed their forms. Rough neutral single points, and then the relaxed states' orbitals, suggested which charges could be stable with the Fermi level between about -0.1 and 4.2 eV on HSE06's scale below. No charge past ±4 was tried, nor past ±2 in a cell that differs from the clean one only by an O atom or an added H. r²SCAN relaxed the likeliest forms, and any that were built by rule, with the charge +2, +1 or 0 when bare and +1 or 0 with the passivant. In each charge that the bare defect or the passivated one held, it also relaxed any new form among the lowest two that another learned potential found from those forms and 32 or more distortions. For the bare and the passivated defect that search had two rounds, whose starts and forms are counted together, repeats included. The second had more and other distortions, and handed up to twice as many forms to r²SCAN. HSE06 relaxed the lowest of them, and further starts. Each charge's lowest state was then solved again with a free spin and a search for lower electronic states. A charge counts only if it stays at the defect, and its periodic images are removed by this study's own solution of Komsa and Pasquarello's model for layered dielectrics. The single points are only of the charges that HSE06 holds. So small a cell can't show a shallow level. A layer's band edges are calculated apart, in the same functional on a k-mesh, and lined up by the potential at its inner atoms. They are the bulk material's, and lack a thin layer's confinement, though a monolayer's are those of the lone sheet. A crystal's have r²SCAN's shift from spin–orbit coupling, which nothing else has, and a glass's lie in the tails of its bands. No energy has vibrations or temperature.", "known_errors": "Against 10 measured activation energies of H₂'s reaction with dangling bonds and of the H's loss, with zero-point terms, HSE06 was 0.35 eV off on average (16% of their size). That missed our marks, but beat predicting no change between like cases. The others' mean misses were: HISS 0.36 eV (17%), r²SCAN 0.39 eV (18%). At the Si and Ge of a channel, its barriers counted from H₂ in the gas were on average 0.33 eV too low (21%), and its energies to free an H atom 0.48 eV too high (18%). Some of the measured barriers count from H₂ dissolved in the oxide, which could move that first error by 0.1 eV (6%) either way. Those are all in Si, SiGe, SiC or SiO₂, and no other material's, passivant's or step's energy was checked. r²SCAN's anharmonic X–H stretches were on average 2.6% from 12 measured ones, some of them on free surfaces. That failed our check, as it did no better between like cases than predicting no change. Against 10 measured levels of dangling bonds at Si and SiC under SiO₂, HSE06 was 0.58 eV off on average (28% of the gap). That failed our check, as it did no better between like cases than predicting no change. On Si its +1/0 levels were on average 0.31 eV too low (28%), and its 0/−1 levels 0.13 eV too high (12%). On SiC those of a C adatom over a second-layer C, which may not be the measured centre, were 2.01 eV too high (62%). Against 46 measured levels of main-group defects in bulk crystals, placed in the middle of such stacks' channels, HSE06 gave a value for 43, and was 0.13 eV off on average (7% of the gap). That missed our marks, but beat predicting no change between like cases. Against 24 measured levels of transition metals placed likewise, HSE06 was 0.18 eV off on average (13% of the gap). That passed our check. Against 9 measured levels in insulators, which are less surely assigned, HSE06 gave a value for 7, and was 0.54 eV off on average (8% of the insulator's calculated gap), mostly too low. That missed our marks, but beat predicting no change between like cases. Against 36 measured valence offsets at insulators, HSE06 was 0.73 eV off on average (36% of their size), mostly too low. That missed our marks, but beat predicting no change between like cases. HSE06's isotropic hyperfine couplings were a median of 22% from 9 measured ones. That missed our marks, but beat predicting no change between like cases. This stack's HSE06 barrier for holes from amorphous InGaZnO₄ into amorphous Al₂O₃, as a mean over its interfaces, is 1.21 eV (127%) under one laboratory's measurement, and has the opposite sign, so which side's band edge is the higher is probably wrong here. A 4×4 k-mesh moved r²SCAN's formation energies of seven defects by up to 0.03 eV (about 1%) in a stack on Si that is 12 Å wide, and a Si vacancy's by 0.18 eV (about 5%) in one of 11 Å. The search for forms had one round unless the method says two, and it can miss a lower one, above all in a glass. After one round, a harder search put some charge over 0.1 eV lower in r²SCAN in 18 of 70 random defects, by 0.55 eV on average (19% of those formation energies) and up to 1.3. After two, a third round did so in 8 of 50 others, by 0.47 eV on average (23% of those formation energies) and up to 1.0. A state with fewer than two unpaired electrons had our DFT code's light search for lower electronic states, and its standard one lowered none of 180 such states. In 139 defects, VASP's r²SCAN levels on the same structures differed by 0.02 eV on average (0.8% of the first layer's HSE06 gap). In 73 cases drawn at random, a wider search from another seed found a passivated form over 0.1 eV lower in r²SCAN for 21, by up to 3.44 eV (74% of its binding energy). In 69 cases, VASP's r²SCAN binding energy on the same structures differed by 0.03 eV on average (0.5%).", "notes": ["The lone interstitial: In HSE06's charge −1 it brings the new bonds In21–O72, In39–O117, Al150–F271, Al154–O199, Al162–O239 and Al183–F271.", "In HSE06 the valence band of amorphous Al₂O₃ reaches into the gap of amorphous InGaZnO₄, to 0.18 eV, so a level or a Fermi level under that lies in that band.", "Bare: In r²SCAN charge +2 lies 1.99 eV lower, by its relaxation alone, once the defect has moved to a site nearby, which isn't counted here.", "Bare: No vacancy was annealed. An ionic glass can close up around an ionised one, so charge +2 may reach lower forms, which would raise its levels. In two bulk cells of amorphous IGZO, anneals gained 0.5 to 0.9 eV, though much of that may have been the glass's own ageing.", "Bare: The defect may have further levels in its own layer's wider gap, since a charge whose orbital lies in the bands of amorphous InGaZnO₄ can't be kept on it here.", "Bare: At a level outside the gap of amorphous InGaZnO₄, one of the two charges would in time give its carrier to those bands. It stays at the defect here, since this thin cell's gap is wider or its own atoms hold it.", "With the passivant: Other charges were tried only in r²SCAN, which gave none that HSE06 took up. This cell can't show a shallow level.", "With the passivant: The defect may have further levels in its own layer's wider gap, since a charge whose orbital lies in the bands of amorphous InGaZnO₄ can't be kept on it here.", "Bare: In a separate study of the same states, a cell of twice the area moved HSE06's level +2/+1 by -0.28 eV (11% of the gap). So the levels aren't converged to better than that."], "conventions": "Edges, levels and orbitals count from each functional's own valence edge of amorphous InGaZnO₄, where that layer comes nearest to the bare defect, though a lone interstitial inside that layer counts from the edge at its own place. A built-in field makes that edge vary with depth, which moves any energy that changes the charge. A binding energy is what it takes to remove the passivant, and a reaction energy is negative where passivation gives energy off. An energy at an edge or at mid-gap has the Fermi level there in amorphous InGaZnO₄, and each defect in its lowest held charge. Atoms keep their numbers in the clean stack, added ones follow those, and z runs across the layers. Each near atom is at its periodic image nearest the defect, so a bond may cross the cell's edge. An IAO charge is an atom's charge in our DFT code's intrinsic atomic orbitals.", "band_edges_eV": {"HSE06": {"amorphous InGaZnO₄": {"valence": 0.0, "conduction": 2.62}, "amorphous Al₂O₃": {"valence": 0.18, "conduction": 5.62}}, "HISS": {"amorphous InGaZnO₄": {"valence": 0.0, "conduction": 3.55}, "amorphous Al₂O₃": {"valence": 0.12, "conduction": 6.62}}, "TASK": {"amorphous InGaZnO₄": {"valence": 0.0, "conduction": 2.47}, "amorphous Al₂O₃": {"valence": 0.08, "conduction": 6.2}}, "r²SCAN": {"amorphous InGaZnO₄": {"valence": 0.0, "conduction": 1.51}, "amorphous Al₂O₃": {"valence": 0.15, "conduction": 4.53}}}, "binding_energy_eV": {"against a free F atom": {"with both in charge +1": {"HSE06": 7.41, "HISS": 7.73, "r²SCAN": 7.64}, "at the valence edge": {"HSE06": 2.89, "HISS": 2.6, "r²SCAN": 4.11}, "at mid-gap": {"HSE06": 4.21, "HISS": 4.38, "r²SCAN": 4.86}, "at the conduction edge": {"HSE06": 5.52, "HISS": 6.15, "r²SCAN": 5.62}}, "against interstitial F, as found at one place 4.2 Å into the amorphous Al₂O₃": {"at the valence edge, where HSE06 gives that the charge −1": {"HSE06": 1.89, "r²SCAN": 1.88}, "at mid-gap, where HSE06 gives that the charge −1": {"HSE06": 1.89, "r²SCAN": 1.88}, "at the conduction edge, where HSE06 gives that the charge −1": {"HSE06": 1.89, "r²SCAN": 1.88}}}, "reaction_energy_at_mid-gap_eV": {"exchanging atoms with F₂ molecules": {"HSE06": -3.43, "HISS": -3.73, "r²SCAN": -4.01}}, "effect on the gap of amorphous InGaZnO₄": {"bare, it has the charge +2 across the gap, as a fixed charge or an ionised donor; with the passivant, it has the charge +1 across the gap, as a fixed charge or an ionised donor": ["HSE06", "HISS", "r²SCAN"]}, "lowest_held_charges_as_the_Fermi_level_rises_through_that_gap": {"bare": {"HSE06": ["+2"], "HISS": ["+2"], "TASK": ["+2"], "r²SCAN": ["+2"]}, "passivated": {"HSE06": ["+1"], "HISS": ["+1"], "r²SCAN": ["+1"]}}, "charge_transition_levels_eV": {"bare": {"+2/0": {"HSE06": 3.57, "HISS": 4.22, "TASK": 2.77, "r²SCAN": 2.63}, "+1/0, which are never the lowest together in HSE06": {"HSE06": 2.61, "HISS": 3.3, "TASK": 1.7, "r²SCAN": 1.73}}, "passivated": "No deep level was found."}, "agreement_of_the_functionals": {"spread_of_the_binding_energy_at_mid-gap": "0.65 eV, or 15% of HSE06's binding energy", "all_give_the_reaction_with_the_elements_one_sign": true, "all_give_one_effect_on_the_gap": true}, "bare_at_mid-gap_in_HSE06": [{"charge": "+2", "net_spin_moment_mu_B": 0, "atoms": [{"atom": "Al177", "bonds_angstrom": {"O222": 1.748, "O267": 1.789, "O214": 1.912, "O197": 1.945, "O207": 2.026}, "iao_charge": 1.33, "iao_charge_in_the_clean_stack": 1.36}, {"atom": "Al181", "bonds_angstrom": {"O135": 1.706, "O114": 1.732, "O208": 1.765, "O73": 1.836}, "bond_angles_degrees": [85.3, 96.8, 98.8, 112.4, 115.5, 144.6], "iao_charge": 1.33, "iao_charge_in_the_clean_stack": 1.31}, {"atom": "Al160", "bonds_angstrom": {"O73": 1.735, "O89": 1.753, "O244": 1.762, "O255": 1.889}, "bond_angles_degrees": [98.6, 106.9, 106.9, 107.1, 115.5, 122.2], "iao_charge": 1.37, "iao_charge_in_the_clean_stack": 1.34}, {"atom": "Ga9", "bonds_angstrom": {"O128": 1.818, "O93": 1.826, "O92": 1.872, "O96": 2.08}, "bond_angles_degrees": [78.9, 102.4, 102.5, 110.1, 112.1, 146.9], "iao_charge": 1.07, "iao_charge_in_the_clean_stack": 1.07}, {"atom": "O89", "bonds_angstrom": {"Al160": 1.753, "Ga5": 1.976, "Al143": 1.987}, "bond_angles_degrees": [102.8, 120.6, 125.2], "iao_charge": -0.84, "iao_charge_in_the_clean_stack": -0.79}, {"atom": "O97", "bonds_angstrom": {"Al170": 1.766, "Al165": 1.814, "Al187": 1.825}, "bond_angles_degrees": [99.3, 112.4, 123.9], "iao_charge": -0.9, "iao_charge_in_the_clean_stack": -0.84}, {"atom": "Zn46", "bonds_angstrom": {"O65": 1.944, "O114": 1.96, "O136": 2.166, "O77": 2.236}, "bond_angles_degrees": [82.3, 83.9, 92.5, 113.7, 138.7, 159.2], "iao_charge": 1.54, "iao_charge_in_the_clean_stack": 1.54}, {"atom": "O92", "bonds_angstrom": {"Al187": 1.773, "Ga9": 1.872, "Al143": 1.885}, "bond_angles_degrees": [97.5, 113.7, 133.4], "iao_charge": -0.87, "iao_charge_in_the_clean_stack": -0.93}], "distances_across_the_defect_angstrom": {"Al181–Al160": 3.26, "Al177–Al181": 4.35, "Al177–Al160": 4.79}, "new_bonds_angstrom": {"Ga9–O96": 2.08, "Zn46–O77": 2.24, "O73–Al181": 1.84, "O86–Al185": 2.26, "Al160–O255": 1.89, "Al162–O239": 1.96, "Al177–O197": 1.95, "Al177–O207": 2.03}, "broken_bonds_angstrom": {"Ga9–O89": 2.8, "Ga9–O97": 2.73, "Zn46–O92": 2.91, "Al161–O255": 2.85}, "largest_move_of_a_host_atom_angstrom": {"within 5 Å": 1.06, "beyond": 0.76}, "included_correction_for_periodic_images_eV": 0.22}], "passivated_in_HSE06": [{"charge": "+1", "net_spin_moment_mu_B": 0, "atoms": [{"atom": "F271", "bonds_angstrom": {"Al181": 1.794, "Al177": 1.795}, "bond_angles_degrees": [137.5], "iao_charge": -0.49}, {"atom": "Ga9", "bonds_angstrom": {"O128": 1.83, "O93": 1.84, "O92": 1.903, "O97": 1.985}, "bond_angles_degrees": [81.2, 98.4, 98.7, 102.9, 121.2, 156.9], "iao_charge": 1.09, "iao_charge_in_the_clean_stack": 1.07}, {"atom": "O89", "bonds_angstrom": {"Al160": 1.754, "Al143": 1.946, "Ga5": 1.991}, "bond_angles_degrees": [99.4, 123.0, 124.0], "iao_charge": -0.85, "iao_charge_in_the_clean_stack": -0.79}, {"atom": "Zn46", "bonds_angstrom": {"O114": 1.872, "O65": 1.903, "O136": 2.02}, "bond_angles_degrees": [91.8, 126.6, 138.0], "iao_charge": 1.52, "iao_charge_in_the_clean_stack": 1.54}, {"atom": "O92", "bonds_angstrom": {"Al187": 1.783, "Al143": 1.861, "Ga9": 1.903}, "bond_angles_degrees": [106.2, 107.0, 131.8], "iao_charge": -0.87, "iao_charge_in_the_clean_stack": -0.93}, {"atom": "Al161", "bonds_angstrom": {"O79": 1.771, "O244": 1.793, "O71": 1.805, "O217": 1.816}, "bond_angles_degrees": [89.5, 95.2, 101.3, 107.5, 121.4, 144.1], "iao_charge": 1.39, "iao_charge_in_the_clean_stack": 1.35}, {"atom": "O255", "bonds_angstrom": {"Al191": 1.788, "Al175": 1.865, "Al160": 1.897}, "bond_angles_degrees": [101.6, 118.4, 137.9], "iao_charge": -0.87, "iao_charge_in_the_clean_stack": -0.88}], "new_bonds_angstrom": {"O73–Al181": 1.95, "O86–Al185": 2.07, "O139–Al141": 2.15, "Al160–O255": 1.9, "Al162–O239": 2.12, "Al177–F271": 1.8, "Al181–F271": 1.79, "Al187–O249": 2.04}, "broken_bonds_angstrom": {"Ga9–O89": 2.85, "Zn46–O92": 3.0, "Al161–O255": 2.81}, "largest_move_of_a_host_atom_angstrom": {"within 5 Å": 0.92, "beyond": 0.66}, "included_correction_for_periodic_images_eV": 0.02, "near_atoms_angstrom": {"F271": [0.0, 0.0, 0.0], "Al181": [-1.38, 0.93, 0.66], "Al177": [1.64, 0.35, -0.63], "O73": [-2.42, -0.08, -0.64], "O114": [-0.3, 2.11, 1.51], "O267": [1.22, 1.94, -1.3], "O222": [1.96, -1.19, -1.31], "O214": [2.5, 0.45, 0.91], "Al160": [-2.0, -1.71, -0.93], "O135": [-2.14, 0.07, 1.98], "O89": [-1.67, -2.53, 0.58], "O244": [-0.73, -2.3, -2.02], "O93": [1.11, -1.95, 2.36], "O208": [-2.38, 2.29, -0.03], "Al158": [-0.19, 2.55, -2.18], "In28": [1.53, 1.84, 2.37], "Al165": [0.99, -2.87, -1.76], "Ga5": [-2.15, -1.8, 2.37], "O97": [1.58, -3.55, -0.12], "Ga9": [0.74, -3.61, 1.67], "Zn46": [-1.3, 3.55, 2.15], "O217": [-1.72, -0.8, -3.99], "O255": [-3.48, -2.34, -1.93], "Al161": [-1.3, -2.54, -3.7], "Al143": [-2.07, -4.41, 0.88], "O92": [-0.3, -4.96, 0.82], "O136": [-2.55, 4.72, 1.08], "Al187": [0.71, 5.42, -0.52], "Al191": [-3.76, -3.95, -1.19], "O79": [-0.19, -2.5, -5.08], "O128": [1.45, -4.62, 3.02], "Al175": [-4.8, -1.64, -3.05], "O65": [-2.1, 4.1, 3.79], "O71": [-1.93, -4.23, -3.81]}}], "higher_forms_with_the_passivant": {"charge +1": {"HSE06": [{"eV_higher": 0.11, "net_spin_moment_mu_B": 0, "new_bonds_angstrom": {"O82–Al176": 2.1, "Al160–F271": 1.83, "Al177–O197": 1.93, "Al181–F271": 1.81}, "broken_bonds_angstrom": {"O82–Al149": 2.63}}], "r²SCAN": [{"eV_higher": 0.05, "net_spin_moment_mu_B": 0, "new_bonds_angstrom": {"O82–Al176": 2.12, "Al160–F271": 1.84, "Al177–O197": 1.93, "Al181–F271": 1.82}, "broken_bonds_angstrom": {"O82–Al149": 2.62}}]}}, "charges_tried_and_not_held_with_the_passivant": {"r²SCAN": {"0": "an electron lay in the stack's own empty states, wholly or in part"}}, "run_times": ["r²SCAN relaxation in our DFT code, 36 runs (269 to 271 atoms): 71 to 623 s each on 16 vCPUs (AMD EPYC, Intel Xeon).", "search of the defect's forms with the learned potential PET-MAD, 6 runs (269 to 271 atoms): 194 to 1,371 s each on 16 vCPUs (AMD EPYC, Intel Xeon).", "r²SCAN single point with a search for lower states in our DFT code, 6 runs (269 to 271 atoms): 120 to 289 s each on 16 vCPUs (AMD EPYC, Intel Xeon).", "r²SCAN rough single points on the proposed forms in our DFT code, 14 runs (269 to 271 atoms): 44 to 197 s each on 16 vCPUs (AMD EPYC).", "relaxations with a learned potential, and not DFT, 10 runs (269 to 271 atoms): 12 to 23 s each on one shared H100.", "HSE06 relaxation in our DFT code, 3 runs (270 atoms): 17 to 24 s each on one H200.", "HSE06 single point with a search for lower states in our DFT code, 4 runs (269 to 270 atoms): 35 to 38 s each on one H200.", "HSE06 relaxation in our DFT code, 3 runs (269 to 271 atoms): 316 to 332 s each on 16 vCPUs (AMD EPYC).", "HSE06 relaxation in our DFT code (269 atoms): 577 s on 32 vCPUs (AMD EPYC).", "HSE06 single point with a search for lower states in our DFT code (269 atoms): 45 s on one H100.", "HISS single point with a search for lower states in our DFT code, 3 runs (269 to 270 atoms): 59 to 64 s each on one H200.", "HISS single point with a search for lower states in our DFT code, 2 runs (269 to 270 atoms): 58 to 63 s each on one H100.", "TASK single point with a search for lower states in our DFT code, 4 runs (269 to 270 atoms): 127 to 240 s each on 16 vCPUs (AMD EPYC).", "HSE06 single point with a search for lower states in our DFT code (271 atoms): 622 s on 32 vCPUs (AMD EPYC)."]}